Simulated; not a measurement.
{"formula": "CeCu2Si2", "space_group": "I4/mmm", "property": "plasma frequency and Fermi velocity", "method": {"name": "r²SCAN", "program": "The DFT code and BoltzTraP2 26.3.1", "known_error": "In our tests on 28 metals, its plasma frequencies missed the measured ones by 13% in the median and were mostly too high, most of all in the magnets Fe and FeSn, at 1.7 and 2.6 times the measured."}, "notes": ["BoltzTraP2 interpolated the bands from 988 irreducible k-points. The sums over the Fermi surface are at 300 K, without spin–orbit coupling, averaged over magnetic domains. The plasma frequency is Drude's, unscreened. All electrons are taken to have one mean free path λ, which isn't calculated. Correlations that make electrons heavier are left out.", "These are the figures of the magnetic order that is given, and can change much with that order.", "Where Ce's 4f states lie at the Fermi level, their correlation can make the real velocity and plasma frequency far lower.", "The remaining notes are on the crystal's structure and ground state.", "r²SCAN leaves the 4f electron of trivalent Ce at the Fermi level, which can make an insulator a metal. A partly filled 4f shell has several states in r²SCAN, and a calculation can end in one that is up to 0.1 eV per atom above the lowest.", "r²SCAN can give a metal moments that are too large, or that the real one lacks, and can choose the wrong order."], "values": {"plasma_frequency_eV": 2.58, "rms_fermi_velocity_1e5_m_per_s": 3.08, "resistivity_times_mean_free_path_1e-16_ohm_m2": 25.2, "lowest_plasma_frequency_eV": 2.39, "highest_plasma_frequency_eV": 2.67, "resistivity_times_mean_free_path_along_best_axis_1e-16_ohm_m2": 23.6, "resistivity_times_mean_free_path_along_worst_axis_1e-16_ohm_m2": 29.1}, "structure": {"cell": {"a": 4.065, "c": 9.925}, "sites": [["Ce", "2a", 0, 0, 0], ["Cu", "4d", 0, 0.5, 0.25], ["Si", "4e", 0, 0, 0.3789]], "relaxed_in": "r²SCAN", "starting_structure": "a measured one from the Crystallography Open Database"}, "ground_state": {"method": "r²SCAN", "program": "dft", "energy_above_hull_meV_per_atom": 0, "magnetic_order": "antiferromagnetic"}, "notes_on_the_results": {"notes": ["The plasma frequency is 2.67 eV in the ab plane and 2.39 along c, with a root mean square of 2.58.", "The resistivity times λ is 23.6 × 10⁻¹⁶ Ω m² in the ab plane and 29.1 along c, with a harmonic mean of 25.2."]}, "run_times": {"this_property": ["r²SCAN single point with band energies, 6 runs (10 atoms, 576 k-points, spin-polarised): from 84 s (bands at 320 k-points) to 2.7 min (bands at 494 k-points) on 16 vCPUs (AMD EPYC), summing to 13 min.", "BoltzTraP2, band interpolation and Boltzmann transport, 3 runs (10 atoms): from 4 s (12 bands, 134 irreducible k-points) to 10 s (14 bands, 988 irreducible k-points) on 4 vCPUs (AMD EPYC), summing to 20 s.", "Together these used 3.5 vCPU-hours."]}}